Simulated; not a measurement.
{"series": "The ions of HfF₃₋ₙ(NH2)ₙ, in the gas", "what_changes": "the number of F ligands that NH2 replaces, n", "about": "These values are gathered from the members' own records, and the series may have further members that aren't given here. A pair of members is compared in the methods that have both. The methods disagree on it if two put it in opposite orders, each by more than any stated margin, and it's otherwise too close to tell if one is within that margin. Signs are counted likewise. A percentage is null where the mean size is within the margin. Agreement between methods doesn't show that they're right.", "quantities": [{"quantity": "the vertical ionisation energy, in eV", "methods_and_checks": ["Single points in PySCF, in a triple-zeta basis with diffuse functions (quadruple zeta for CCSD(T)), on ωB97X-D3(BJ) structures, with a shared spin–orbit shift and, unless the value is vertical, zero-point energy. A member may never have been made. The check that follows covers only the members that are marked as within it. On 24 measured vertical ionisation energies of transition metals' compounds (d⁰ and d¹⁰ halides and oxides, metallocenes and two carbonyls), ωB97M-V is off by a mean of 0.22 eV (2.3%), which passes the limit of 5% that was set beforehand, as do its trends."], "members": [{"member": "HfF3", "ωB97M-V": 8.34, "PBE0-D3(BJ)": 8.46, "r²SCAN-D4": 8.49, "B2GP-PLYP-D3(BJ)": 8.38, "CCSD(T)": 8.32}, {"member": "HfF2(NH2)", "ωB97M-V": 7.39, "PBE0-D3(BJ)": 7.48, "r²SCAN-D4": 7.52, "B2GP-PLYP-D3(BJ)": 7.41, "CCSD(T)": 7.38}, {"member": "Hf(NH2)3", "ωB97M-V": 5.91, "PBE0-D3(BJ)": 5.97, "r²SCAN-D4": 6.02, "B2GP-PLYP-D3(BJ)": 5.9, "CCSD(T)": 5.95}], "agreement": {"margin": 0.05, "all methods": {"on_each_member's_sign": {"agree": 3, "disagree": 0}, "on_each_pair's_order": {"agree": 3, "disagree": 0}}, "PBE0-D3(BJ) against ωB97M-V": {"on_each_member's_sign": {"agree": 3, "disagree": 0}, "on_each_pair's_order": {"agree": 3, "disagree": 0}, "mean_difference": 0.09, "mean_absolute_difference_as_percent_of_the_mean_size": 1.2, "mean_absolute_difference_in_changes_between_members_as_percent_of_their_mean_size": 2.5}, "r²SCAN-D4 against ωB97M-V": {"on_each_member's_sign": {"agree": 3, "disagree": 0}, "on_each_pair's_order": {"agree": 3, "disagree": 0}, "mean_difference": 0.13, "mean_absolute_difference_as_percent_of_the_mean_size": 1.8, "mean_absolute_difference_in_changes_between_members_as_percent_of_their_mean_size": 1.6}, "B2GP-PLYP-D3(BJ) against ωB97M-V": {"on_each_member's_sign": {"agree": 3, "disagree": 0}, "on_each_pair's_order": {"agree": 3, "disagree": 0}, "mean_difference": 0.0167, "mean_absolute_difference_as_percent_of_the_mean_size": 0.3, "mean_absolute_difference_in_changes_between_members_as_percent_of_their_mean_size": 2.1}, "CCSD(T) against ωB97M-V": {"on_each_member's_sign": {"agree": 3, "disagree": 0}, "on_each_pair's_order": {"agree": 3, "disagree": 0}, "mean_difference": 0.00333, "mean_absolute_difference_as_percent_of_the_mean_size": 0.3, "mean_absolute_difference_in_changes_between_members_as_percent_of_their_mean_size": 2.5}}}, {"quantity": "the adiabatic ionisation energy, in eV", "methods_and_checks": ["Single points in PySCF, in a triple-zeta basis with diffuse functions (quadruple zeta for CCSD(T)), on ωB97X-D3(BJ) structures, with a shared spin–orbit shift and, unless the value is vertical, zero-point energy. A member may never have been made. Each ion has the lowest form that any start reached. Other isomers weren't searched for, and may lie lower. The check that follows covers only the members that are marked as within it. On 23 measured adiabatic ionisation energies of transition metals' compounds (small oxides, carbonyls, Cp compounds and three monofluorides), ωB97M-V is off by a mean of 0.22 eV (2.9%), which passes the limit of 5% that was set beforehand, as do its trends."], "members": [{"member": "HfF3", "ωB97M-V": 7.99, "PBE0-D3(BJ)": 8.05, "r²SCAN-D4": 8.05, "B2GP-PLYP-D3(BJ)": 8.05, "CCSD(T)": 8.03}, {"member": "HfF2(NH2)", "ωB97M-V": 7.14, "PBE0-D3(BJ)": 7.19, "r²SCAN-D4": 7.21, "B2GP-PLYP-D3(BJ)": 7.18, "CCSD(T)": 7.19}, {"member": "Hf(NH2)3", "ωB97M-V": 5.76, "PBE0-D3(BJ)": 5.79, "r²SCAN-D4": 5.83, "B2GP-PLYP-D3(BJ)": 5.78, "CCSD(T)": 5.86}], "agreement": {"margin": 0.05, "all methods": {"on_each_member's_sign": {"agree": 3, "disagree": 0}, "on_each_pair's_order": {"agree": 3, "disagree": 0}}, "PBE0-D3(BJ) against ωB97M-V": {"on_each_member's_sign": {"agree": 3, "disagree": 0}, "on_each_pair's_order": {"agree": 3, "disagree": 0}, "mean_difference": 0.0467, "mean_absolute_difference_as_percent_of_the_mean_size": 0.7, "mean_absolute_difference_in_changes_between_members_as_percent_of_their_mean_size": 1.3}, "r²SCAN-D4 against ωB97M-V": {"on_each_member's_sign": {"agree": 3, "disagree": 0}, "on_each_pair's_order": {"agree": 3, "disagree": 0}, "mean_difference": 0.0667, "mean_absolute_difference_as_percent_of_the_mean_size": 1.0, "mean_absolute_difference_in_changes_between_members_as_percent_of_their_mean_size": 0.4}, "B2GP-PLYP-D3(BJ) against ωB97M-V": {"on_each_member's_sign": {"agree": 3, "disagree": 0}, "on_each_pair's_order": {"agree": 3, "disagree": 0}, "mean_difference": 0.04, "mean_absolute_difference_as_percent_of_the_mean_size": 0.6, "mean_absolute_difference_in_changes_between_members_as_percent_of_their_mean_size": 1.8}, "CCSD(T) against ωB97M-V": {"on_each_member's_sign": {"agree": 3, "disagree": 0}, "on_each_pair's_order": {"agree": 3, "disagree": 0}, "mean_difference": 0.0633, "mean_absolute_difference_as_percent_of_the_mean_size": 0.9, "mean_absolute_difference_in_changes_between_members_as_percent_of_their_mean_size": 2.7}}}, {"quantity": "the adiabatic electron affinity, in eV", "methods_and_checks": ["Single points in PySCF, in a triple-zeta basis with diffuse functions (quadruple zeta for CCSD(T)), on ωB97X-D3(BJ) structures, with a shared spin–orbit shift and, unless the value is vertical, zero-point energy. A member may never have been made. Each ion has the lowest form that any start reached. Other isomers weren't searched for, and may lie lower. The check that follows covers only the members that are marked as within it. On 36 measured adiabatic electron affinities of transition metals' compounds (mostly oxides and carbonyls, with only two halides), ωB97M-V is off by a mean of 0.20 eV (9.8%), which passes the limit of 12% that was set beforehand, as do its trends."], "members": [{"member": "HfF3", "ωB97M-V": 1.24, "PBE0-D3(BJ)": 1.12, "r²SCAN-D4": 1.02, "B2GP-PLYP-D3(BJ)": 1.23, "CCSD(T)": 1.33}, {"member": "HfF2(NH2)", "ωB97M-V": 0.79, "PBE0-D3(BJ)": 0.68, "r²SCAN-D4": 0.59, "B2GP-PLYP-D3(BJ)": 0.82, "CCSD(T)": 0.93}, {"member": "Hf(NH2)3", "ωB97M-V": 0.2, "PBE0-D3(BJ)": 0.15, "r²SCAN-D4": 0.08, "B2GP-PLYP-D3(BJ)": 0.32, "CCSD(T)": 0.42}], "agreement": {"margin": 0.05, "all methods": {"on_each_member's_sign": {"agree": 3, "disagree": 0}, "on_each_pair's_order": {"agree": 3, "disagree": 0}}, "PBE0-D3(BJ) against ωB97M-V": {"on_each_member's_sign": {"agree": 3, "disagree": 0}, "on_each_pair's_order": {"agree": 3, "disagree": 0}, "mean_difference": -0.0933, "mean_absolute_difference_as_percent_of_the_mean_size": 12.6, "mean_absolute_difference_in_changes_between_members_as_percent_of_their_mean_size": 6.7}, "r²SCAN-D4 against ωB97M-V": {"on_each_member's_sign": {"agree": 3, "disagree": 0}, "on_each_pair's_order": {"agree": 3, "disagree": 0}, "mean_difference": -0.18, "mean_absolute_difference_as_percent_of_the_mean_size": 24.2, "mean_absolute_difference_in_changes_between_members_as_percent_of_their_mean_size": 9.6}, "B2GP-PLYP-D3(BJ) against ωB97M-V": {"on_each_member's_sign": {"agree": 3, "disagree": 0}, "on_each_pair's_order": {"agree": 3, "disagree": 0}, "mean_difference": 0.0467, "mean_absolute_difference_as_percent_of_the_mean_size": 7.2, "mean_absolute_difference_in_changes_between_members_as_percent_of_their_mean_size": 12.5}, "CCSD(T) against ωB97M-V": {"on_each_member's_sign": {"agree": 3, "disagree": 0}, "on_each_pair's_order": {"agree": 3, "disagree": 0}, "mean_difference": 0.15, "mean_absolute_difference_as_percent_of_the_mean_size": 20.2, "mean_absolute_difference_in_changes_between_members_as_percent_of_their_mean_size": 12.5}}}, {"quantity": "the peak of the total cross section for ionisation by electrons, in Å²", "methods_and_checks": ["The binary-encounter-Bethe (BEB) model, on PySCF's Hartree–Fock orbitals with its threshold moved to DFT's ionisation energy, or on G₀W₀'s levels from ωB97X-D3(BJ). Both have core potentials beyond Ne. On 1 measured peak cross section of a transition metal's compound, BEB on Hartree–Fock's levels is off by 0.30 Å² (2.0%), but that is too few to judge."], "members": [{"member": "HfF3", "BEB on Hartree–Fock's levels": 6.42, "BEB on G₀W₀'s levels": 7.66}, {"member": "HfF2(NH2)", "BEB on Hartree–Fock's levels": 8.24, "BEB on G₀W₀'s levels": 9.61}, {"member": "Hf(NH2)3", "BEB on Hartree–Fock's levels": 12.8, "BEB on G₀W₀'s levels": 14.7}], "agreement": {"BEB on G₀W₀'s levels against BEB on Hartree–Fock's levels": {"on_each_member's_sign": {"agree": 3, "disagree": 0}, "on_each_pair's_order": {"agree": 3, "disagree": 0}, "mean_difference": 1.5, "mean_absolute_difference_as_percent_of_the_mean_size": 16.4, "mean_absolute_difference_in_changes_between_members_as_percent_of_their_mean_size": 10.3}}}, {"quantity": "the mean static electronic polarisability, in Å³", "methods_and_checks": ["ωB97M-V without its VV10 term, in PySCF, with all electrons in x2c-TZVPPall and diffuse functions. The polarisability is the electronic part alone, from the dipole in small static fields. The check that follows covers only the members that are marked as within it. On 16 measured polarisabilities (of hydrides, halides, three metallocenes and OsO4), ωB97M-V is off by a mean of 0.31 Å³ (3.6%), which passes the limit of 6% that was set beforehand, as do its trends."], "members": [{"member": "HfF3", "ωB97M-V": 6.78}, {"member": "HfF2(NH2)", "ωB97M-V": 8.63}, {"member": "Hf(NH2)3", "ωB97M-V": 12.5}]}]}